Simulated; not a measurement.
{"formula": "CuInGa2", "space_group": "Cmcm", "property": "electric field gradients and quadrupole couplings", "method": {"name": "r²SCAN", "program": "dft", "known_error": "In our tests on 74 crystals, 83 quadrupole couplings of various elements lay typically 10% from the measured ones, and within 25% four times in five, though small ones can be far off."}, "notes": ["The gradients are for atoms at rest. Vzz is the tensor's principal value of largest size. A coupling is the size of eQVzz/h, for the isotope's tabulated quadrupole moment Q (Stone, IAEA, INDC(NDS)-0833, 2021).", "Spin–orbit coupling is left out, which can move the gradients at and beside In. In our tests it moved some heavy elements' by next to nothing, and Bi's in Bi₂Se₃ by over half."], "caution": "Some of these results are doubtful; see the notes after them.", "values": {"sites": {"Cu": {"Vzz_1e21_V_per_m2": -1.3, "asymmetry": 0.88, "Vzz_axis": "along c", "isotope": "63Cu", "quadrupole_coupling_size_MHz": 6.92, "highest_NQR_line_MHz": 3.88}, "In": {"Vzz_1e21_V_per_m2": 9.18, "asymmetry": 0.94, "isotope": "115In", "quadrupole_coupling_size_MHz": 171, "highest_NQR_line_MHz": 26.4}, "Ga": {"Vzz_1e21_V_per_m2": 1.74, "asymmetry": 0.7, "isotope": "69Ga", "quadrupole_coupling_size_MHz": 7.18, "highest_NQR_line_MHz": 3.88}}}, "structure": {"cell": {"a": 3.931, "b": 9.356, "c": 7.629}, "sites": [["Cu", "4c", 0, 0.2253, 0.25], ["In", "4c", 0, 0.9421, 0.25], ["Ga", "8f", 0, 0.3548, 0.5455]], "relaxed_in": "r²SCAN", "starting_structure": "a calculated one from the Alexandria database"}, "ground_state": {"method": "r²SCAN", "program": "dft", "energy_above_hull_meV_per_atom": 95, "magnetic_order": "none"}, "notes_on_the_results": {"notes": ["By Löwdin's projections, Cu's d orbitals hold 9.69 electrons, and dxy + dx²−y² − (dxz + dyz)/2 − dz² is +0.01, with z along the axis of Vzz. These counts move charge from anions to cations, so they compare only between sites with like neighbours, and to about 0.03 electron. A positive imbalance makes Vzz more positive, but uneven p orbitals, which aren't counted, often outweigh it.", "At In and Ga, a coarser mesh of k-points may change the gradient by up to a quarter, or by 0.04 × 10²¹ V/m² where it is small.", "Where the asymmetry is near 1, Vzz's sign and axis say little."]}, "run_times": {"this_property": ["r²SCAN single point with electric field gradients, 2 runs (8 atoms): 13 s (1,512 k-points) and 22 s (2,880 k-points) on 16 vCPUs (AMD EPYC).", "r²SCAN single point (8 atoms, 640 k-points): 28 s on 4 vCPUs (AMD EPYC).", "Together these used 11 vCPU-minutes."]}}